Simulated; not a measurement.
{"formula": "Ta4CN3", "space_group": "Pm-3m", "property": "vacancy", "of": {"defect": "C vacancy", "charge": 0}, "method": {"name": "r²SCAN supercell, relaxed in a fixed cell", "program": "dft", "known_error": "In 25 pure metals the vacancy's energy was 0.3 eV from the measured one on average and up to 1.1 eV off; no alloy or metallic compound was checked, and of magnetic compounds only two oxides, whose O vacancies were 0.3 and 0.9 eV too high."}, "notes": ["The values leave out spin–orbit coupling."], "structure": {"cell": {"a": 4.412}, "sites": [["Ta", "1a", 0, 0, 0], ["Ta", "3c", 0, 0.5, 0.5], ["C", "1b", 0.5, 0.5, 0.5], ["N", "3d", 0.5, 0, 0]], "relaxed_in": "r²SCAN", "starting_structure": "an ordered model of a disordered alloy, made by putting other elements into a structure from the Materials Project or the Crystallography Open Database and relaxing it with the learned potential PET-OMat"}, "values": {"formation_energy_with_its_atom_put_in_its_element_eV": null, "element_as": null, "change_of_net_moment_muB": null}, "ground_state": {"method": "r²SCAN", "program": "dft", "energy_above_hull_meV_per_atom": 284, "magnetic_order": "none"}, "notes_on_the_results": {"notes": ["Its energy isn't settled. The crystal itself has a lower form, into which the defect lets it relax. With the atom put back, the supercell of 72 atoms relaxes to 25 meV per atom under the crystal, or 1.80 eV in all. There Ta has moved furthest, by 0.23 Å, and to within 0.1 Å the space group is R-3. The electrons or holes that it frees crowd the bands of so small a supercell, which can make its energy far too high. In a supercell of 72 atoms that repeats every 9.9 Å, the calculation gave 0.03 eV for the vacancy, against graphite (space group P6_3/mmc). The vacancy is set against the supercell relaxed without it, which lies 1.80 eV under the undistorted crystal. A lone vacancy's energy in this crystal may be very different, so nothing here counts as a value. A learned potential (PET-OMat) finds the crystal itself ready to distort, as DFT does, so DFT started from the undistorted crystal. Other minima weren't looked for, and one may be lower."]}, "run_times": {"this_property": ["The learned potential PET-OMat, relaxations of a supercell with a vacancy (71 atoms, 1 defect position): 21 s on 16 vCPUs (AMD EPYC).", "r²SCAN relaxation in a fixed cell, 2 runs (3×3×3 k-mesh): 32 s (72 atoms, 7 steps) and 35 s (71 atoms, 9 steps) on 16 vCPUs (AMD EPYC).", "r²SCAN single point, 4 runs: from 25 s (71 atoms, 3×3×3 k-mesh, spin-polarised) to 62 s (72 atoms, 162 k-points) on 16 vCPUs (AMD EPYC), summing to 2.8 min.", "r²SCAN single point, 2 runs (8 atoms): 8 s (1,458 k-points) and 15 s (243 k-points) on 4 vCPUs (AMD EPYC).", "Together these used 69 vCPU-minutes.", "Its runs, timed or not, include those on the perfect crystal, but not any shared ones behind its element's energy."]}}